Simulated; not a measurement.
{"property": "core-level binding energies and their shifts (XPS)", "surface": "amorphous InGaZnO₄ with 6.9 OH per nm²", "species": "TaCl5 (tantalum pentachloride), after a reaction on the surface. It is split into Cl4Ta (bonded to the surface's In and O) and Cl (bonded to the surface's Ga). Within the adsorbate 1 Ta–Cl bond opened. Within the slab 1 Ga–O, 2 Zn–O and 1 In–O bonds opened and 3 Ga–O and 2 Zn–O bonds formed.", "structure_from": "r²SCAN+rVV10 in our DFT code relaxed it, after a search with a learned potential. That search was for the whole adsorbate and met this product on the way, so other products may lie lower, and the barrier to it wasn't calculated. In that functional it lies at -3.42 eV from the clean slab and the free adsorbate.", "series": ["Core levels of the products of the adsorption of compounds of Ta on amorphous InGaZnO₄ with 6.9 OH per nm², changing the ligands", "Core levels of the products of the adsorption of TaCl5 on hydroxylated amorphous oxides, changing the oxide"], "slab": "The slab was cut from a glass that the learned potential PET-MAD-S 1.6 quenched from the melt, and that r²SCAN+rVV10 relaxed to zero stress. Its lower part is held, and carries three split water molecules. That potential placed the water, and annealed the slab, and r²SCAN+rVV10 then chose among several forms. Here its cell has 55 O, 12 Zn, 12 In, 12 Ga, 14 H, Ta and 5 Cl in all, on 1.16 nm², which makes 0.86 of the added species per nm². This is one patch of 1.2 nm² of one glass, whose sites differ from each other and from other patches'. The clean face is metastable, as a rearranged form of a slab of 105 atoms lies about 0.4 eV lower in r²SCAN+rVV10.", "definition": "A binding energy is the energy that takes one electron out of that atom's core shell, with the other electrons relaxed and the nuclei held, as in the main line of an X-ray photoelectron spectrum (XPS). It counts from the clean face's vacuum level, with the substrate's own lines held where they are on the clean face, as spectra are aligned in practice. A measured spectrum counts from the sample's Fermi level, and so lies several eV lower, so it's the distances between the lines here, the substrate's included, that compare with one. A shift is this line less the other, so that a positive one is a higher binding energy. Its initial-state part is the change in the depth of the shell's Kohn–Sham level without a hole, and its final-state part is the rest, which is negative where the hole is better screened. Satellites, multiplets and vibrations are left out.", "method": "Plane-wave PAW DFT in VASP 6.6.1, in r²SCAN, HSE06 and PBEsol, all on that one structure, with a cutoff of 450 eV, real-space projectors, Gaussian smearing of 0.05 eV, the Γ point, and the Coulomb kernel cut off across the vacuum. The PAW files are O, Zn, In_d, Ga_d, H, Ta_pv and Cl_GW. Each energy is the difference of two self-consistent total energies, with and without the hole (ΔSCF). The hole is spherical and has no spin, and the rest of the core is frozen. The runs have no spin. The electron leaves the slab. Our own classical correction turns the thin slab, with a hole in every cell, into a thick solid with one hole. It treats the hole as a charge in a layered dielectric (after Komsa and Pasquarello, Phys. Rev. Lett. 110, 095505, 2013), whose permittivity is the slab's own answer to a field in r²SCAN. With a hole the bands' fillings are held, with few or no empty bands, so VASP's warnings of too few bands and of their order are expected. The energy is minimised until a step gains under 3 meV, or for at most 16 steps (twice, if those still gain over 30), in PBEsol from the ground state's orbitals, and then in each other functional from the last one's. That aims at the state which grows out of the ground state, though where the hole pulls an empty level down, electrons can drift into it. Charges are Bader's, from critic2, and count the hole's own. They're only a rough guide to a shift, since a hole makes its atom's basin swell, and the border between two atoms of one element moves easily. So a species' gain of Bader electrons overstates what the hole draws from the slab, most of all where its atom is bonded to the surface. A bond here is a distance within about 0.4 Å of the sum of two covalent radii.", "scale": "The calculation gives only differences, so each functional is made to match one measured line of each element, which no shift depends on: Ta 4f7/2 at 21.6 eV from the Fermi level in tantalum (as given by the X-Ray Data Booklet), with HSE06 made to match r²SCAN on TaCl5 gas instead; Cl 2p3/2 at 207.39 eV in HCl gas (as given by Beach, 1985); In 3d5/2 at 443.9 eV from the Fermi level in indium (as given by the X-Ray Data Booklet), with HSE06 made to match r²SCAN on InMe3 gas instead; O 1s at 539.9 eV in H2O gas (as given by Ozaki et al., 2016); Ga 2p3/2 at 1116.4 eV from the Fermi level in gallium (as given by the X-Ray Data Booklet), with HSE06 made to match r²SCAN on GaMe3 gas instead; Zn 2p3/2 at 1021.8 eV from the Fermi level in zinc (as given by the X-Ray Data Booklet), with HSE06 made to match r²SCAN on ZnMe2 gas instead. ", "known_errors": "Our lab check was on OH, water and small molecules on oxides, half of them on TiO₂. r²SCAN missed 14 measured shifts between two lines of one element in one sample by 0.30 eV on average, or 11% of their mean size (HSE06 by 0.31 eV and PBEsol by 0.29 eV), and by 1.1 at most, and had the right sign in 14 of the 14 of 0.2 eV or more. It missed 4 distances between lines of unlike elements by 0.34 eV on average, or 0.16% (HSE06 by 0.26 eV and PBEsol by 0.53 eV), and by 0.5 at most. That met our own marks. It had no case like this one, with such a species on this sort of substrate, so these values' errors may be larger. A transition metal's own line in a compound is less sure: r²SCAN missed 6 measured shifts of Ti, Cr, Fe and Co between gases by 0.45 eV on average, or 18% (HSE06 by 0.30 eV). The scale of Ta, In, Ga and Zn is set in a metallic crystal, and carries over to other materials less well. On such scales r²SCAN's binding energies of gases were off from measurements by -0.1 to +0.1 eV for Sn, -1.2 to -0.3 eV for Ti, -1.1 to -0.3 eV for Cr, +0.3 to +0.4 eV for Fe and +0.2 to +0.9 eV for Co (at most 0.3%), and no other element was tested. A distance between such a line and another element's has that error too, and shifts between like compounds should be surer. On the molecules by which we chose the PAW files, r²SCAN's shifts differed on average from those of all-electron PySCF, whose whole core relaxes, by 0.19 eV for Ta (6%; 3 molecules; 0.07 eV in the final-state part alone), 0.09 eV for Cl (3%; 7 molecules; 0.03 eV in the final-state part alone), 0.04 eV for In (2%; 3 molecules; 0.08 eV in the final-state part alone), 0.03 eV for O (2%; 8 molecules; 0.05 eV in the final-state part alone), 0.04 eV for Ga (2%; 4 molecules; 0.29 eV in the final-state part alone) and 0.14 eV for Zn (6%; 3 molecules; 0.29 eV in the final-state part alone). In tests on a few insulators and semiconductors, a line moved by 0.03 eV on average and 0.16 at most with the holes twice as far apart, at the same coverage (21 holes, in PBEsol); by 0.03 eV on average and 0.10 at most with a thicker slab (9 holes, in PBEsol); by 0.01 eV on average and 0.08 at most with a finer k-mesh (15 holes, in PBEsol); by 0.03 eV on average and 0.13 at most with a cutoff of 600 eV and exact projectors (9 holes, in r²SCAN). Between our thin slabs of one compound, the distance of the substrate's own lines from each other varies by up to about 0.4 eV (0.7 in SrTiO₃). No shift of a surface species from a free molecule was checked against measurements, and such a one also has the error of the face's vacuum level. The lines are for this coverage, and include the field of the species in the other cells. In three PBEsol tests outside metals, a quarter of the coverage moved a line by 0.14 to 0.37 eV, or 14 to 27% of the species' change to the vacuum level. A line also depends on its structure: bonds 0.02 Å shorter moved one molecule's Hf 4f by 0.22 eV.", "not_calculated": "The lines of 9 further sorts of atom in or beside the species.", "substrate": {"about": "Its own lines are of a hole on one atom near the clean slab's middle, which is only 5 Å under its outermost atoms, moved by their initial-state shifts to the mean of that element's atoms there.", "binding_energy_eV": {"In 3d5/2": {"r²SCAN": 448.97, "HSE06": 449.05, "PBEsol": 448.82}, "Ga 2p3/2": {"r²SCAN": 1121.72, "HSE06": 1121.84, "PBEsol": 1121.49}, "Zn 2p3/2": {"r²SCAN": 1025.85, "HSE06": 1025.97, "PBEsol": 1025.75}, "O 1s": {"r²SCAN": 534.55, "HSE06": 534.54, "PBEsol": 534.64}}, "standard_deviation_of_those_atoms'_levels_in_r²SCAN_eV": {"In": 0.35, "Ga": 0.36, "Zn": 0.21, "O": 0.43}, "electronic_permittivity_in_the_slab's_middle_in_r²SCAN": 4.0, "change_of_the_vacuum_level_from_the_clean_face's_in_r²SCAN_eV": 1.25}, "lines": [{"line": "Ta 4f7/2", "atom": "Ta1", "which_is": "Ta in Cl4Ta, bonded to 4 Cl, and to 2 O of the surface", "atoms_like_it_with_itself": 1, "bond_lengths_ang": {"Cl": [2.35, 2.36, 2.36, 2.52], "surface O": [1.86, 2.02]}, "height_over_the_clean_face's_outermost_heavy_atom_ang": 0.8, "binding_energy_eV": {"r²SCAN": 31.34, "HSE06": 31.45, "PBEsol": 30.67}, "shifts": [{"from": "free TaCl5's Ta bonded to 5 Cl", "eV": {"r²SCAN": -2.51, "HSE06": -2.4, "PBEsol": -2.58}, "initial-state_part_in_r²SCAN_eV": -1.4, "final-state_part_in_r²SCAN_eV": -1.11}], "in_r²SCAN": {"bader_charge_without_and_with_the_hole_e": [2.7, 2.45], "species'_gain_of_bader_electrons_with_the_hole": 0.52, "correction_for_the_hole's_images_already_included_eV": 2.97}}, {"line": "Cl 2p3/2", "atom": "Cl2", "which_is": "Cl, bonded to Ga of the surface", "atoms_like_it_with_itself": 1, "bond_lengths_ang": {"surface Ga": [2.29]}, "hydrogen_bonds": ["accepted from O, 2.17 Å from the H"], "height_over_the_clean_face's_outermost_heavy_atom_ang": -0.8, "binding_energy_eV": {"r²SCAN": 202.89, "HSE06": 202.88, "PBEsol": 202.9}, "shifts": [{"from": "free TaCl5's Cl bonded to Ta (the mean of 5 such atoms, at 205.97 eV in r²SCAN, which lie from 205.54 to 206.26)", "eV": {"r²SCAN": -3.08, "HSE06": -3.12, "PBEsol": -3.06}, "initial-state_part_in_r²SCAN_eV": -2.18, "final-state_part_in_r²SCAN_eV": -0.9}], "in_r²SCAN": {"bader_charge_without_and_with_the_hole_e": [-0.68, 0.04], "species'_gain_of_bader_electrons_with_the_hole": 0.2, "correction_for_the_hole's_images_already_included_eV": 2.78}}, {"line": "Cl 2p3/2", "atom": "Cl3", "which_is": "Cl in Cl4Ta, bonded to Ta, and to In of the surface", "atoms_like_it_with_itself": 1, "bond_lengths_ang": {"Ta": [2.52], "surface In": [2.67]}, "height_over_the_clean_face's_outermost_heavy_atom_ang": 1.0, "binding_energy_eV": {"r²SCAN": 203.4, "HSE06": 203.46, "PBEsol": 203.36}, "shifts": [{"from": "free TaCl5's Cl bonded to Ta (the mean of 5 such atoms, at 205.97 eV in r²SCAN, which lie from 205.54 to 206.26)", "eV": {"r²SCAN": -2.57, "HSE06": -2.54, "PBEsol": -2.6}, "initial-state_part_in_r²SCAN_eV": -1.61, "final-state_part_in_r²SCAN_eV": -0.96}], "in_r²SCAN": {"bader_charge_without_and_with_the_hole_e": [-0.63, 0.04], "species'_gain_of_bader_electrons_with_the_hole": 0.21, "correction_for_the_hole's_images_already_included_eV": 2.99}}, {"line": "Cl 2p3/2", "atom": "Cl4", "which_is": "Cl in Cl4Ta, bonded to Ta", "atoms_like_it_with_itself": 1, "bond_lengths_ang": {"Ta": [2.36]}, "height_over_the_clean_face's_outermost_heavy_atom_ang": 2.8, "binding_energy_eV": {"r²SCAN": 202.96, "HSE06": 203.05, "PBEsol": 202.97}, "shifts": [{"from": "free TaCl5's Cl bonded to Ta (the mean of 5 such atoms, at 205.97 eV in r²SCAN, which lie from 205.54 to 206.26)", "eV": {"r²SCAN": -3.0, "HSE06": -2.96, "PBEsol": -3.0}, "initial-state_part_in_r²SCAN_eV": -2.09, "final-state_part_in_r²SCAN_eV": -0.91}], "in_r²SCAN": {"bader_charge_without_and_with_the_hole_e": [-0.6, 0.08], "species'_gain_of_bader_electrons_with_the_hole": 0.28, "correction_for_the_hole's_images_already_included_eV": 3.18}}, {"line": "Cl 2p3/2", "atom": "Cl5", "which_is": "Cl in Cl4Ta, bonded to Ta", "atoms_like_it_with_itself": 2, "bond_lengths_ang": {"Ta": [2.36]}, "hydrogen_bonds": ["accepted from O, 2.39 Å from the H"], "height_over_the_clean_face's_outermost_heavy_atom_ang": 1.7, "binding_energy_eV": {"r²SCAN": 203.53, "HSE06": 203.59, "PBEsol": 203.49}, "shifts": [{"from": "free TaCl5's Cl bonded to Ta (the mean of 5 such atoms, at 205.97 eV in r²SCAN, which lie from 205.54 to 206.26)", "eV": {"r²SCAN": -2.44, "HSE06": -2.41, "PBEsol": -2.48}, "initial-state_part_in_r²SCAN_eV": -1.54, "final-state_part_in_r²SCAN_eV": -0.9}], "in_r²SCAN": {"bader_charge_without_and_with_the_hole_e": [-0.6, 0.07], "species'_gain_of_bader_electrons_with_the_hole": 0.23, "range_of_the_like_atoms'_initial-state_shifts_from_this_one_eV": [0.0, 0.12], "correction_for_the_hole's_images_already_included_eV": 3.07}}, {"line": "In 3d5/2", "atom": "In6", "which_is": "surface In bonded to 5 O, and to Cl of the species", "atoms_like_it_with_itself": 1, "bond_lengths_ang": {"O": [2.07, 2.11, 2.15, 2.24, 2.26], "species Cl": [2.67]}, "height_over_the_clean_face's_outermost_heavy_atom_ang": -1.2, "binding_energy_eV": {"r²SCAN": 449.55, "HSE06": 449.65, "PBEsol": 449.37}, "shifts": [{"from": "the substrate's own line", "eV": {"r²SCAN": 0.57, "HSE06": 0.6, "PBEsol": 0.55}, "initial-state_part_in_r²SCAN_eV": 0.36, "final-state_part_in_r²SCAN_eV": 0.21}], "in_r²SCAN": {"bader_charge_without_and_with_the_hole_e": [1.95, 2.38], "correction_for_the_hole's_images_already_included_eV": 2.76}}, {"line": "O 1s", "atom": "O7", "which_is": "surface O bonded to Ga, and to Ta of the species", "atoms_like_it_with_itself": 1, "bond_lengths_ang": {"Ga": [1.9], "species Ta": [1.86]}, "height_over_the_clean_face's_outermost_heavy_atom_ang": -1.0, "binding_energy_eV": {"r²SCAN": 535.36, "HSE06": 535.36, "PBEsol": 535.39}, "shifts": [{"from": "the substrate's own line", "eV": {"r²SCAN": 0.81, "HSE06": 0.83, "PBEsol": 0.75}, "initial-state_part_in_r²SCAN_eV": 0.7, "final-state_part_in_r²SCAN_eV": 0.11}], "in_r²SCAN": {"bader_charge_without_and_with_the_hole_e": [-1.17, -0.74], "correction_for_the_hole's_images_already_included_eV": 2.9}}, {"line": "Ga 2p3/2", "atom": "Ga8", "which_is": "surface Ga bonded to 4 O, and to Cl of the species", "atoms_like_it_with_itself": 1, "bond_lengths_ang": {"O": [1.87, 1.88, 1.97, 2.01], "species Cl": [2.29]}, "height_over_the_clean_face's_outermost_heavy_atom_ang": -2.0, "binding_energy_eV": {"r²SCAN": 1121.95, "HSE06": 1122.08, "PBEsol": 1121.74}, "shifts": [{"from": "the substrate's own line", "eV": {"r²SCAN": 0.23, "HSE06": 0.24, "PBEsol": 0.25}, "initial-state_part_in_r²SCAN_eV": 0.0, "final-state_part_in_r²SCAN_eV": 0.23}], "in_r²SCAN": {"bader_charge_without_and_with_the_hole_e": [1.88, 2.25], "correction_for_the_hole's_images_already_included_eV": 2.7}}, {"line": "Zn 2p3/2", "atom": "Zn9", "which_is": "surface Zn bonded to 4 O", "atoms_like_it_with_itself": 1, "bond_lengths_ang": {"O": [1.9, 1.92, 2.01, 2.14]}, "height_over_the_clean_face's_outermost_heavy_atom_ang": -1.9, "binding_energy_eV": {"r²SCAN": 1026.2, "HSE06": 1026.33, "PBEsol": 1026.06}, "shifts": [{"from": "the substrate's own line", "eV": {"r²SCAN": 0.36, "HSE06": 0.35, "PBEsol": 0.31}, "initial-state_part_in_r²SCAN_eV": 0.23, "final-state_part_in_r²SCAN_eV": 0.13}], "in_r²SCAN": {"bader_charge_without_and_with_the_hole_e": [1.33, 1.93], "correction_for_the_hole's_images_already_included_eV": 2.73}}], "agreement_of_the_functionals": {"shifts_whose_sign_they_agree_on": 9, "shifts_whose_sign_they_disagree_on": 0, "their_mean_span": "0.07 eV, or 4% of the shifts' mean size"}, "clean_face's_top_atoms'_binding_energies_in_r²SCAN_eV": ["O bonded to H, Ga and In, 2.7 Å deep: 535.99", "O bonded to H, Ga and In, 0.3 Å deep: 537.20", "Ga bonded to 4 O, 2.0 Å deep: 1121.90", "Ga bonded to 4 O, 2.5 Å deep: 1122.23", "Zn bonded to 4 O, 1.8 Å deep: 1026.25", "In bonded to 5 O, 1.4 Å deep: 449.67", "O bonded to H and Ga, 0.0 Å deep: 536.09", "O bonded to H and Ga, 0.4 Å deep: 536.46", "O bonded to H and 2 Zn, 1.8 Å deep: 536.45", "O bonded to H, In and Zn, 0.5 Å deep: 535.83", "Ga bonded to 5 O, 1.8 Å deep: 1122.26"], "structure": {"about": "In Å, with z along the outward normal. The atoms with lines are numbered, and the rest of the species and the slab's nearest atoms follow.", "cell_ang": [[10.829, 0.0, 0.0], [0.318, 10.751, 0.0], [0.0, 0.0, 25.0]], "atoms": ["Ta1 0.00 0.00 0.00", "Cl2 -3.52 -2.68 -1.54", "Cl3 2.49 -0.38 0.21", "Cl4 -0.19 -1.13 2.07", "Cl5 0.49 2.14 0.87", "In6 3.67 0.48 -2.03", "O7 0.11 0.49 -1.79", "Ga8 -1.89 -3.68 -2.80", "Zn9 0.66 -1.72 -2.70", "Cl -2.31 0.44 0.05", "O -1.02 -2.17 -3.48", "O -3.03 -4.37 -4.13", "Ga -0.67 1.65 -3.07", "O 2.30 -0.80 -3.08", "O -1.41 -4.76 -1.22", "O -0.64 -5.06 -3.53", "O 0.07 -1.86 -0.78", "O 4.60 -1.38 -2.00", "O 3.06 2.30 -1.17", "O 1.78 -3.32 -3.57", "H 5.57 -1.47 -2.02", "O 5.76 1.29 -2.03", "O 3.22 1.83 -3.78", "H 2.52 2.32 -0.37", "H -2.02 -4.73 -0.48", "H -2.13 -7.99 -0.99", "H 0.13 -2.61 -0.18", "H 6.28 1.01 -1.27", "H -5.88 -4.19 -1.80", "Ga -1.79 -5.35 -5.14", "O -2.27 0.81 -3.38", "O 0.54 3.04 -3.33", "Ga -0.63 -6.33 -2.12", "O -1.87 -7.71 -1.87"]}, "run_times": ["the ground state of a slab in VASP, in PBEsol and then r²SCAN and then HSE06, with its answer to a field (111 atoms): 1,812 s on 16 vCPUs (AMD EPYC).", "a core hole of a slab in VASP, in PBEsol and then r²SCAN and then HSE06, 9 runs (111 atoms): 987 to 1,558 s each on 16 vCPUs (AMD EPYC, Intel Xeon)."]}